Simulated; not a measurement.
{"formula": "SrFeIrP2", "space_group": "I-4m2", "property": "plasma frequency and Fermi velocity", "method": {"name": "r²SCAN", "program": "The DFT code and BoltzTraP2 26.3.1", "known_error": "In our tests on 28 metals, its plasma frequencies missed the measured ones by 13% in the median and were mostly too high, most of all in the magnets Fe and FeSn, at 1.7 and 2.6 times the measured."}, "notes": ["BoltzTraP2 interpolated the bands from 195 irreducible k-points. The sums over the Fermi surface are at 300 K, without spin–orbit coupling, averaged over magnetic domains. The plasma frequency is Drude's, unscreened. All electrons are taken to have one mean free path λ, which isn't calculated. Correlations that make electrons heavier are left out.", "These are the figures of the magnetic order that is given, and can change much with that order.", "The remaining notes are on the crystal's structure and ground state.", "r²SCAN puts the magnetic metals Cr, Fe and Co too low in energy beside many of their compounds, so one that has been made can seem unstable, most of all where that element is among its competing phases.", "r²SCAN can give a metal moments that are too large, or that the real one lacks, and can choose the wrong order."], "caution": "The crystal's structure or ground state is in some doubt; see the notes after the results.", "values": {"plasma_frequency_eV": 2.21, "rms_fermi_velocity_1e5_m_per_s": 2.1, "resistivity_times_mean_free_path_1e-16_ohm_m2": 23.7, "lowest_plasma_frequency_eV": 2.02, "highest_plasma_frequency_eV": 2.29, "resistivity_times_mean_free_path_along_best_axis_1e-16_ohm_m2": 22.1, "resistivity_times_mean_free_path_along_worst_axis_1e-16_ohm_m2": 27.8}, "structure": {"cell": {"a": 3.95, "c": 11.642}, "sites": [["Sr", "2a", 0, 0, 0], ["Fe", "2c", 0, 0.5, 0.25], ["Ir", "2d", 0, 0.5, 0.75], ["P", "4e", 0, 0, 0.3527]], "relaxed_in": "r²SCAN", "starting_structure": "a calculated one from the Alexandria database"}, "ground_state": {"method": "r²SCAN", "program": "dft", "energy_above_hull_meV_per_atom": 74, "magnetic_order": "antiferromagnetic"}, "notes_on_the_results": {"notes": ["The plasma frequency is 2.29 eV in the ab plane and 2.02 along c, with a root mean square of 2.21. On their own k-mesh, these sums have 0.77 states per eV and atom at the Fermi level.", "The resistivity times λ is 22.1 × 10⁻¹⁶ Ω m² in the ab plane and 27.8 along c, with a harmonic mean of 23.7.", "The remaining notes are on the crystal's structure and ground state.", "In its magnetic order, a distortion strains the crystal by up to 0.5%, which is averaged out in the structure that is given."]}, "run_times": {"this_property": ["r²SCAN single point with band energies, 3 runs (10 atoms, 504 k-points, spin-polarised): from 21 s (bands at 83 k-points) to 58 s (bands at 320 k-points) on 16 vCPUs (AMD EPYC), summing to 1.8 min.", "BoltzTraP2, band interpolation and Boltzmann transport, 2 runs (10 atoms, 10 bands): 4 s (83 irreducible k-points) and 4 s (195 irreducible k-points) on 4 vCPUs (AMD EPYC).", "Together these used 29 vCPU-minutes."]}}